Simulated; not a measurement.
{"formula": "Ag8Zn3Ga2", "space_group": "C2/m", "property": "Bader charges", "method": {"name": "r²SCAN, with Bader's analysis of the density", "program": "our DFT code", "known_error": "In our tests on over 100 crystals, our DFT code's and VASP's mean charges of an element differed by 0.01 e in the median, and by about 0.3 e at most, in perchlorates, where our DFT code's match a calculation with all the electrons."}, "notes": ["A Bader charge is not an oxidation state: in a salt it's usually smaller, and in an alloy it also counts how the atoms share the space.", "Our own script averages the atoms' charges, and gives any maximum of the density on a bond between two like atoms of a non-metal or metalloid to those atoms.", "Electrons between the atoms, as in an electride, count as an atom's unless the density has a maximum there."], "structure": {"cell": {"a": 11.348, "b": 7.489, "c": 5.382, "beta": 98.89}, "sites": [["Ag", "4i", 0.1954, 0, 0.2968], ["Ag", "4i", 0.4095, 0, 0.6315], ["Ag", "8j", 0.1199, 0.3127, 0.9215], ["Zn", "2a", 0, 0, 0], ["Zn", "4h", 0, 0.1734, 0.5], ["Ga", "4i", 0.1971, 0, 0.7785]], "relaxed_in": "r²SCAN", "starting_structure": "a calculated one from the Alexandria database"}, "values": {"mean_charges_e": {"Ag": -0.14, "Zn": 0.24, "Ga": 0.2}, "mean_basin_volumes_Å3": {"Ag": 19.0, "Zn": 14.2, "Ga": 15.6}}, "ground_state": {"method": "r²SCAN", "program": "our DFT code", "energy_above_hull_meV_per_atom": 81, "magnetic_order": "none"}, "run_times": {"this_property": ["Our DFT code, r²SCAN single point with Bader charges (13 atoms, 432 k-points): 48 s on 16 vCPUs (Intel Xeon)."]}}